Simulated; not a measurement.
{"formula": "NaScPuBr6", "space_group": "P-31c", "property": "band gap", "method": {"name": "HSE06, without phonons or spin–orbit coupling", "program": "dft", "known_error": "We have no test on such magnets, and in our tests on four magnetic dioxides of actinides HSE06 missed the measured gap by 0.3 eV on average."}, "notes": ["The least direct gap is taken within one spin.", "Spin–orbit coupling, which is left out, splits a partly filled f shell, and may change this gap markedly.", "The remaining notes are on the crystal's structure and ground state.", "A partly filled 5f shell has several states in r²SCAN, and a calculation can end in one that is up to 0.1 eV per atom above the lowest, with another gap and another ranking of the magnetic orders.", "r²SCAN puts the filled 5f levels of plutonium too high and the empty ones too low, so the real gap may be much wider than r²SCAN's, as it was by 1.5 to 2 eV in our tests of three dioxides.", "r²SCAN+rVV10 can choose the wrong magnetic order, or give one to a crystal that really has none."], "caution": "The crystal's structure or ground state is in some doubt; see the notes after the results.", "structure": {"cell": {"a": 7.127, "c": 12.7}, "sites": [["Na", "2b", 0, 0, 0], ["Sc", "2c", "1/3", "2/3", 0.25], ["Pu", "2d", "2/3", "1/3", 0.25], ["Br", "12i", 0.029, 0.3603, 0.1264]], "relaxed_in": "r²SCAN+rVV10", "starting_structure": "a calculated one from the Alexandria database"}, "values": {"band_gap_eV": 0.89, "gap_type": "indirect", "valence_top_at": "Γ", "conduction_bottom_at": "M", "least_direct_gap_eV": 0.96, "least_direct_gap_at": "M", "band_gap_with_spin_orbit_eV": null}, "ground_state": {"method": "r²SCAN+rVV10", "program": "dft", "energy_above_hull_meV_per_atom": 24, "band_gap_eV": 0.19, "band_gap_with_spin_orbit_eV": 0.13, "magnetic_order": "ferromagnetic", "kind_of_order_is_decided_in_this_method": false}, "notes_on_the_results": {"notes": ["Both edges belong to the majority spin.", "HSE06 with spin–orbit coupling isn't set up here for magnets. The change that the coupling makes in r²SCAN+rVV10 would leave a gap of 0.83 eV, but what it does to this partly filled shell there needn't hold in HSE06.", "The remaining notes are on the crystal's structure and ground state.", "The ground state's moments on plutonium are the spins alone, without the orbital moments that spin–orbit coupling brings. The real moments on plutonium, and their order, may be quite different, or they may vanish.", "The magnetic order is undecided, since the lowest states are too close to rank with confidence.", "A distortion to a lower symmetry strains the crystal by up to 0.7% and shifts atoms by up to 0.05 Å, which is averaged out in the structure that is given."]}, "run_times": {"this_property": ["HSE06 single point with band energies, 2 runs (18 atoms, 18 k-points, spin-polarised): 14 min (bands at 6 k-points) and 16 min (bands at 8 k-points) on 16 vCPUs (Intel Xeon).", "HSE06 single point with band energies (18 atoms, 18 k-points, bands at 6 k-points, spin-polarised): 8.3 min on 32 vCPUs (Intel Xeon).", "PBEsol+U single point, 2 runs (18 atoms, 4 k-points, spin-polarised): 22 to 32 s each on 4 vCPUs (Intel Xeon).", "PBEsol+U search for the lowest filling of the orbitals (18 atoms, 4 k-points, spin-polarised, light settings): 44 s on 4 vCPUs (Intel Xeon).", "Together these used 12 vCPU-hours."]}}